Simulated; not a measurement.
{"what": "the O 1s XPS line at a defect", "defect": "a dangling bond on O, backed by two Hf", "place": "1.2 Å into the amorphous HfO₂ from interface 1, monolayer MoS₂ under amorphous HfO₂", "stack": "amorphous HfO₂ on monolayer MoS₂", "series": ["XPS lines: the dangling bonds of one stack, in a stack of amorphous HfO₂ on monolayer MoS₂", "XPS lines: the dangling bond left at site 193 in a stack of amorphous HfO₂ on monolayer MoS₂, and in stacks of the same bonding, by the sheet's metal"], "model": "The clean cell has 198 atoms and is 12.7 × 11.0 Å in the plane. It repeats 6 Å of monolayer MoS₂ and 13 Å of amorphous HfO₂, with no vacuum. The periodic stack alternates unstrained monolayer MoS₂ with amorphous HfO₂, whose outermost O atoms are 11 Å apart, across van der Waals gaps. One S atom has a weak bond of 2.9 Å to an exposed Hf. The oxide's faces have 2.9 hydroxyl groups per nm². The oxide was melted and quenched alone, between flat walls, on the learned potential NEP89, and then annealed on the learned potential PET-MAD, while a restraint kept the film from polarising along the normal. This one was chosen from 8 that r²SCAN+rVV10 relaxed, by their energies, gaps, built-in fields and odd coordinations. r²SCAN+rVV10 aged it by keeping whichever of 252 local disturbances lowered it without ordering the glass further, and relaxed its atoms and its period. It is one model of many possible local structures.", "method": "XPS binding energies by ΔSCF in VASP 6.6.1, with plane waves to 420 eV and PAW potentials, in the screened hybrid HSE06, the meta-GGA r²SCAN and the GGA PBEsol, each self-consistent. A binding energy is the total energy with one core electron taken from one atom, less the ground state's, with the atoms held. The valence electrons relax about the hole. The hole is spherical and has no spin, and the other core electrons are frozen, so there are no multiplets, spin–orbit splittings, satellites or widths. The structures were relaxed beforehand in our DFT code's HSE06 with D3(BJ). The runs have the one k-point (¼, ¼, ¼). The electron leaves the cell, and the hole's periodic images are removed by this study's own solution of Komsa and Pasquarello's model, with the layers' calculated optical permittivities. That leaves a lone hole at its nearest interface, with the thick layer on each side going on for ever, and with any layer of under 8.5 Å between them as it is. No layer has free carriers. That model has 0.9 Å of vacuum on each side of the monolayer, which best fitted the calculated potential about holes in such stacks. The defect has the lowest form that a search found near its site, from starts that were built by rule or proposed by learned potentials. It's named as it was built, and its bonds show what it became. Only a few of the added and near atoms have a hole. Most near ones were picked for a bond to an added atom or for the largest change of their potential in our DFT code, so they aren't typical. Each charge has the spin that a search for lower electronic states found in our DFT code, and keeps it with the hole. Of the charges that stayed at the defect, those given are up to three that HSE06 has lowest as the Fermi level crosses the gap of monolayer MoS₂, with the one at its top, and the neutral one of a bare O vacancy. None under −4 was tried, and those over +4 only for some impurities and added protons. The defect's own images are removed by that model too, with static permittivities, and its cell is lined up with the clean stack at the far atoms. The PAW files are H, Hf_sv_GW, Mo_sv, O and S_GW. VASP's warning from BRMIX comes once, as a charged cell's run starts from neutral atoms' densities, and is harmless there. Where mixing didn't settle, a run went on by direct minimisation, and any error from FEXCP is that first try's.", "known_errors": "Against measurements, this study's HSE06 values (r²SCAN's at metals) were off on average by 0.32 eV (28.4%) in 55 shifts of atoms at interfaces or defects (with the right sign in 50 of the 51 of 0.3 eV or more), 0.33 eV (12.1%) in 16 shifts between layers (with the right sign in 16 of the 16 of 0.3 eV or more) and 0.42 eV (42% of a typical shift of 1 eV) in 38 lines counted from another element's or from a metal's Fermi level. Our marks are 25% with nine right signs in ten for each of the first two groups, and 0.5 eV for the third. By those, the first misses. Without GeO₂'s values, whose miss led us to change Ge's PAW file, the first group was 0.29 eV (26.6%) off, and the first misses. 49 more measured values have no calculated one. A measured peak's assignment to a bonding is itself often inferred, and some were measured on another shell, as Ga's and Ge's 3d. Of the shifts in the first two groups, O's 12 were 0.50 eV (32.1%) off. As a test of the frozen core, HSE06's shifts between gas molecules were set against all-electron ΔSCF in PySCF: O 1s was, on average over 15 shifts, 0.02 eV (1%) off. In r²SCAN, a cell of twice the area moved six shifts in three clean stacks by up to 0.04 eV (4% of a shift of 1 eV), and a 4 × 4 mesh of k-points by up to 0.01. A shift between two layers includes this model's interface dipole. Its error can only be judged from the band offsets, which have the functional's own error too. Over this study's defects the size checks average 0.02, 0.03 and 0.07 eV at charges 0, ±1 and ±2 (about 9, 3 and 6% of the initial-state changes), though far-reaching forms have none. At ±3 and ±4, where few have one, the correction for the defect's images averages 0.4 eV (25%). No higher charge has one, so those are the least sure. ", "notes": ["No value is given where the hole pulls an empty level under the filled ones, and draws electrons into it, which sudden photoemission need not do. That is so in PBEsol for O162 in charge +1."], "conventions": "A shift is positive where the binding energy is higher, and counts from a layer's mean line in the clean stack: O 1s from that of the amorphous HfO₂. A mean line is that of the layer's regular inner atoms, with their mean initial state and the mean screening of up to three of them. A shift's initial-state part is that of the core's Kohn–Sham level in the ground state, and its final-state part is the rest, which comes from how the hole is screened. Each binding energy is calculated as a difference from the same line in a gas, and put on an absolute scale by the measured O 1s at 539.9 eV in H₂O (as given in Huang, J. Chem. Theory Comput., 20, 7990, 2024). A shift uses no measured value. The valence edge of monolayer MoS₂ is the lone sheet's, at the layer's middle in the clean stack, in each functional's own bands, and a crystal's includes spin–orbit coupling. Its distance from this cell's last filled level is our DFT code's, with r²SCAN's for PBEsol. A measurement from the Fermi level is higher by that level's height over the edge. An IAO charge is an atom's charge in our DFT code's intrinsic atomic orbitals, in HSE06, without the hole. Atoms keep their numbers in the clean stack. A depth counts from the plane that divides two layers, which an interface's own atoms can lie on either side of. Interface 1 is monolayer MoS₂ under amorphous HfO₂. Interface 2 is monolayer MoS₂ over amorphous HfO₂. Added atoms follow the last. A change is an atom's binding energy with the defect, less its own in the clean stack. Places in Å count from the defect's centre, with z across the layers. A size check is what a cell of twice the area, relaxed again, would add to a line's initial-state part, going by the potential at that atom in our DFT code's HSE06. The values don't include it.", "mean_lines_of_the_clean_stack": [{"line": "O 1s", "layer": "amorphous HfO₂", "inner_atoms": 63, "of_which_a_hole_counts_in_the_mean": 3, "shift_eV": "the zero", "O 1s binding energy from the valence edge of monolayer MoS₂, eV": {"HSE06": 528.33, "r²SCAN": 528.68, "PBEsol": 529.02}, "standard_deviation_of_their_initial_state_shifts_in_PBEsol_eV": 0.26, "slope_of_the_layer's_initial_state_shifts_along_z_in_PBEsol_eV_per_nm": 0.07, "part of the line that is screening by the other layers, in the continuum model, eV": 0.0}], "the_same_atoms_in_the_clean_stack": [{"atom": "O162", "place": "1.2 Å into the amorphous HfO₂ from interface 1", "bonds_angstrom": {"H193": 0.961, "Hf89": 2.121, "Hf74": 2.179}, "bond_angles_degrees": [108, 115, 120], "iao_charge": -0.78, "O 1s shift, eV": {"HSE06": 1.56, "r²SCAN": 1.56, "PBEsol": 1.41}, "parts_of_PBEsol's_shift_eV": {"initial_state": 0.78, "final_state": 0.63}}, {"atom": "O98", "place": "2.9 Å into the amorphous HfO₂ from interface 1", "bonds_angstrom": {"Hf63": 2.128, "Hf74": 2.131, "Hf92": 2.197, "Hf89": 2.299}, "iao_charge": -0.81, "O 1s shift, eV": {"HSE06": 0.09, "r²SCAN": 0.06, "PBEsol": 0.07}, "parts_of_PBEsol's_shift_eV": {"initial_state": 0.04, "final_state": 0.03}}], "with_the_defect": [{"charge": "+1", "net_spin_moment_mu_B": 0, "Fermi levels at which our DFT code's HSE06 has it lowest of the charges that stayed at the defect, in eV over the valence edge of monolayer MoS₂ where that layer comes nearest, in a gap of 2.12 eV": [0.0, 0.29], "place": "1.8 Å into the amorphous HfO₂ from interface 1", "new_bonds_angstrom": {"Hf89–O166": 2.37, "O98–O162": 1.46}, "atoms_with_a_hole": [{"atom": "O162", "which": "0.0 Å from the defect's centre", "place": "1.8 Å into the amorphous HfO₂ from interface 1", "bonds_angstrom": {"O98": 1.464, "Hf74": 2.17, "Hf89": 2.179}, "bond_angles_degrees": [74, 94, 145], "iao_charge": -0.43, "O 1s shift, eV": {"HSE06": 2.84, "r²SCAN": 2.54}, "change_eV": {"HSE06": 1.28, "r²SCAN": 0.98}, "size_check_eV": 0.01}, {"atom": "O98", "which": "1.5 Å from the defect's centre", "place": "2.7 Å into the amorphous HfO₂ from interface 1", "bonds_angstrom": {"O162": 1.464, "Hf63": 2.213, "Hf74": 2.249, "Hf92": 2.376}, "iao_charge": -0.44, "O 1s shift, eV": {"HSE06": 2.89, "r²SCAN": 2.59, "PBEsol": 2.43}, "parts_of_PBEsol's_shift_eV": {"initial_state": 2.56, "final_state": -0.13}, "change_eV": {"HSE06": 2.81, "r²SCAN": 2.54, "PBEsol": 2.37}, "parts_of_PBEsol's_change_eV": {"initial_state": 2.52, "final_state": -0.15}, "size_check_eV": 0.03}], "near_atoms_angstrom": {"O162": [0.0, 0.0, 0.0], "O98": [1.08, -0.28, 0.95], "Hf74": [-0.23, -2.07, 0.6], "Hf89": [-0.23, 2.08, 0.61], "O190": [1.74, 2.07, 0.08], "O144": [-0.71, -1.2, 2.44], "O161": [-2.13, 1.21, 1.45], "Hf63": [3.11, 0.5, 0.58], "O148": [0.29, 1.95, 2.58], "Hf92": [0.65, 0.13, 3.25], "O139": [1.33, -3.07, -0.31], "O127": [-1.08, 3.1, -0.78], "O99": [-2.02, -2.75, 0.38], "S13": [1.17, -0.72, -3.32], "O138": [3.41, -1.18, -0.31], "O116": [2.74, 0.41, 2.65], "S15": [-0.39, 1.99, -3.35]}, "PBEsol's initial-state changes of the near atoms' lines, with no hole, eV": {"O162 1s": 1.73, "O98 1s": 2.52, "Hf74 4f": 0.31, "Hf89 4f": 0.35, "O190 1s": 0.3, "O144 1s": 0.2, "O161 1s": 0.19, "Hf63 4f": 0.33, "O148 1s": 0.16, "Hf92 4f": 0.2, "O139 1s": 0.16, "O127 1s": 0.19, "O99 1s": 0.34, "S13 2p": 0.07, "O138 1s": 0.3, "O116 1s": 0.29, "S15 2p": 0.04}}, {"charge": "−1", "net_spin_moment_mu_B": 0, "Fermi levels at which our DFT code's HSE06 has it lowest of the charges that stayed at the defect, in eV over the valence edge of monolayer MoS₂ where that layer comes nearest, in a gap of 2.12 eV": [0.29, 2.12], "place": "1.2 Å into the amorphous HfO₂ from interface 1", "new_bonds_angstrom": {"Hf52–O143": 2.12, "Hf58–O159": 2.5}, "atoms_with_a_hole": [{"atom": "O162", "which": "0.0 Å from the defect's centre", "place": "1.2 Å into the amorphous HfO₂ from interface 1", "bonds_angstrom": {"Hf74": 1.941, "Hf89": 1.993}, "bond_angles_degrees": [110], "iao_charge": -0.76, "O 1s shift, eV": {"HSE06": -0.98, "r²SCAN": -0.93, "PBEsol": -0.89}, "parts_of_PBEsol's_shift_eV": {"initial_state": -0.7, "final_state": -0.19}, "change_eV": {"HSE06": -2.54, "r²SCAN": -2.49, "PBEsol": -2.3}, "parts_of_PBEsol's_change_eV": {"initial_state": -1.48, "final_state": -0.82}, "size_check_eV": 0.0}, {"atom": "O98", "which": "2.6 Å from the defect's centre", "place": "3.0 Å into the amorphous HfO₂ from interface 1", "bonds_angstrom": {"Hf63": 2.089, "Hf74": 2.118, "Hf92": 2.123, "Hf89": 2.428}, "iao_charge": -0.8, "O 1s shift, eV": {"HSE06": -0.36, "r²SCAN": -0.36, "PBEsol": -0.32}, "parts_of_PBEsol's_shift_eV": {"initial_state": -0.37, "final_state": 0.05}, "change_eV": {"HSE06": -0.45, "r²SCAN": -0.42, "PBEsol": -0.39}, "parts_of_PBEsol's_change_eV": {"initial_state": -0.41, "final_state": 0.02}, "size_check_eV": -0.01}], "near_atoms_angstrom": {"O162": [0.0, 0.0, 0.0], "Hf74": [0.46, -1.56, 1.05], "Hf89": [0.39, 1.66, 1.04], "O98": [1.83, -0.14, 1.83], "O161": [-1.57, 1.29, 2.08], "O99": [-1.18, -2.66, 1.06], "S43": [-1.37, -0.7, -2.7], "O127": [-0.35, 3.09, -0.06], "O144": [-0.1, -1.06, 3.01], "O190": [2.35, 2.15, 0.65], "S13": [1.8, -0.7, -2.67], "S15": [0.23, 2.02, -2.71], "O139": [1.98, -2.79, 0.37], "O148": [0.9, 2.05, 3.04], "O167": [-3.15, -1.16, 2.07], "Hf63": [3.72, 0.61, 1.36], "H192": [-3.14, 2.52, -0.63]}, "PBEsol's initial-state changes of the near atoms' lines, with no hole, eV": {"O162 1s": -1.48, "Hf74 4f": -0.35, "Hf89 4f": -0.49, "O98 1s": -0.41, "O161 1s": -0.18, "O99 1s": -0.18, "S43 2p": -0.19, "O127 1s": -0.21, "O144 1s": -0.21, "O190 1s": -0.25, "S13 2p": -0.1, "S15 2p": -0.11, "O139 1s": -0.02, "O148 1s": -0.37, "O167 1s": -0.13, "Hf63 4f": -0.19}}], "agreement_of_the_functionals_on_the_changes": {"margin": 0.1, "all methods": {"on_each_atom's_sign": {"agree": 4, "disagree": 0}, "on_each_pair's_order": {"agree": 6, "disagree": 0}}, "r²SCAN against HSE06": {"on_each_atom's_sign": {"agree": 4, "disagree": 0}, "on_each_pair's_order": {"agree": 6, "disagree": 0}, "mean_difference": -0.123, "mean_absolute_difference_as_percent_of_the_mean_size": 9.2, "mean_absolute_difference_in_changes_between_atoms_as_percent_of_their_mean_size": 7.6}, "PBEsol against HSE06": {"on_each_atom's_sign": {"agree": 3, "disagree": 0}, "on_each_pair's_order": {"agree": 3, "disagree": 0}, "mean_difference": -0.0467, "mean_absolute_difference_as_percent_of_the_mean_size": 12.8, "mean_absolute_difference_in_changes_between_atoms_as_percent_of_their_mean_size": 12.7}}, "median minutes for one hole on 32 CPUs, with each functional starting from the last one's orbitals": {"PBEsol": 3.5, "r²SCAN": 4.7, "HSE06": 40.8}, "run_times": ["single points of the ground state in VASP, in PBEsol, then r²SCAN, then HSE06, 3 runs (197 to 198 atoms): 1,975 to 3,165 s each on 32 vCPUs (AMD EPYC).", "single points with a core hole in VASP, in PBEsol, then r²SCAN, then HSE06, 9 runs (197 to 198 atoms): 1,690 to 5,117 s each on 32 vCPUs (AMD EPYC, Intel Xeon).", "single points with a core hole and no empty bands in VASP, from PBEsol's ground state, in PBEsol (197 atoms): 549 s on 32 vCPUs (AMD EPYC)."]}